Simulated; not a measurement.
{"formula": "CsCO2N6", "space_group": "P2_1/c", "property": "effective masses", "method": {"name": "r²SCAN without spin–orbit coupling or phonons, as the bare bands' conductivity masses, averaged over each edge's carriers at 300 K", "program": "The DFT code and BoltzTraP2 26.3.1"}, "notes": ["A carrier's mass is the harmonic mean over directions.", "The distance to the next band is the least at one k-point, among the states within 0.1 eV of the edge.", "A density-of-states mass gives the effective density of states at 300 K, and can lie under the conductivity mass where a band isn't parabolic.", "Values are capped at 50 mₑ. A heavier mass is only rough, and the interpolation's noise can make it far too light.", "Coordinates of k are in the reciprocal axes of the conventional cell.", "The remaining notes are on the crystal's structure and ground state.", "The gap in r²SCAN is typically 20 to 30% too narrow, by our tests."], "caution": "Some of these results are doubtful; see the notes after them.", "values": {"electron_mass_mₑ": 34, "electron_masses_by_direction_mₑ": {"at 25° from [101]": 16, "along [10−1]": 47, "along b": "over 50"}, "electron_density_of_states_mass_mₑ": 19, "effective_density_of_conduction_states_at_300_K_per_cm3": 2e+21, "conduction_bottom_at": "near k = (0.37, 0, −0.31)", "distance_to_the_next_conduction_band_eV": 0.0, "hole_mass_mₑ": 5.9, "hole_masses_by_direction_mₑ": {"at 8° from [10−1]": 3.4, "at 17° from [101]": 5.0, "along b": "over 50"}, "hole_density_of_states_mass_mₑ": 7.8, "effective_density_of_valence_states_at_300_K_per_cm3": 5.4e+20, "valence_top_at": "zone-boundary point k = (0.5, 0.5, −0.5)", "distance_to_the_next_valence_band_eV": 0.0}, "structure": {"cell": {"a": 5.666, "b": 12.574, "c": 8.842, "beta": 92.12}, "sites": [["Cs", "4e", 0.2102, 0.1472, 0.0693], ["C", "4e", 0.4121, 0.5356, 0.0273], ["O", "4e", 0.3018, 0.607, 0.5653], ["O", "4e", 0.4869, 0.1666, 0.7416], ["N", "4e", 0.1071, 0.6411, 0.0308], ["N", "4e", 0.1776, 0.5706, 0.7892], ["N", "4e", 0.1979, 0.631, 0.1666], ["N", "4e", 0.2396, 0.5821, 0.9403], ["N", "4e", 0.3388, 0.6178, 0.7049], ["N", "4e", 0.3875, 0.5668, 0.169]], "relaxed_in": "r²SCAN", "starting_structure": "a measured one from the Crystallography Open Database"}, "ground_state": {"method": "r²SCAN", "program": "dft", "energy_above_hull_meV_per_atom": 679, "magnetic_order": "none"}, "notes_on_the_results": {"notes": ["The conduction band comes within 0.02 eV of its bottom at the zone-boundary point k = (0.5, 0.5, −0.5) too.", "Electrons, whose edge lies at a point near k = (0.37, 0, −0.31): 15.9 mₑ at 25° from [101], 46.7 along [10−1] and 280 along b, with a harmonic mean of 34.2. Their band comes within 0.02 eV of that edge at the zone-boundary point k = (0.5, 0.5, −0.5), where the gap counts as direct. Their density-of-states mass, with all bands and valleys, is 18.8 mₑ. At the edge's own wavevector, the next band lies 0.02 eV higher. Among the states within 0.1 eV of the edge, that vertical distance falls to zero.", "Holes, whose edge lies at the zone-boundary point k = (0.5, 0.5, −0.5): 3.42 mₑ at 8° from [10−1], 4.96 at 17° from [101] and 67 along b, with a harmonic mean of 5.90. Their density-of-states mass, with all bands and valleys, is 7.76 mₑ. Two bands meet at the edge."], "on_the_method": {"known_error": "We have no test on bands as narrow as its electrons' and holes', whose masses depend strongly on the functional, and whose real carriers often hop as small polarons."}}, "run_times": {"this_property": ["r²SCAN single point with band energies, 6 runs (40 atoms, 16 k-points): from 9 s (bands at 2 k-points) to 80 s (bands at 320 k-points) on 16 vCPUs (AMD EPYC), summing to 3.5 min.", "BoltzTraP2, band interpolation and Boltzmann transport (40 atoms, 10 bands, 159 irreducible k-points): 4 s on 4 vCPUs (AMD EPYC).", "Together these used 57 vCPU-minutes."]}}